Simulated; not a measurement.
{"formula": "FeNi12Pt3", "space_group": "P4/mmm", "property": "magnetic ground state among collinear orders", "method": {"name": "r²SCAN", "program": "dft", "known_error": "On metals of V to Ni other than oxides and halides in our tests, it told rightly whether a magnet has a net moment or is an antiferromagnet in 82 of 96, made strong magnets' net moments 14% too large on average, and gave moments to 13 of 22 that have no magnetic order. Its competing phases and elements may have used any of our builds. Put on one zero, their energies agreed within 0.13 meV per atom in nine of ten, but about one magnetic run in fifty ended in another state."}, "notes": ["The moments are spins alone, and a site's is that within a sphere whose radius is about 0.4 of its atom's shortest bond.", "A label such as Ni1 counts that element's sites, in the structure's order.", "The values with spin–orbit coupling rest on a further run, with no atom moved and the spins started along c. All the others leave it out.", "Moments that are too large can reverse the polarisation's sign, as they do in iron.", "r²SCAN puts the magnetic metals Cr, Fe and Co too low in energy beside many of their compounds, so one that has been made can seem unstable, most of all where that element is among its competing phases.", "In our tests r²SCAN made most magnetic metals' net moments too large, a few by over half. A weak moment can be several times too large, and even a large one may not be real."], "caution": "Some of these results are doubtful; see the notes after them.", "values": {"magnetic_order": "ferromagnetic", "kind_of_order_is_decided_in_this_method": true, "net_moment_μB_per_formula_unit": 13.61, "magnetisation_T": 0.85, "site_moments_μB": {"Fe": 3.16, "Ni1": 0.83, "Ni2": 0.91, "Ni3": 0.85, "Ni4": 0.83, "Ni5": 0.9, "Pt1": 0.34, "Pt2": 0.33}, "spin_polarisation_at_fermi_level_percent": -70, "with_spin_orbit": {"sizes_of_spin_moments_μB": {"Fe": 3.17, "Ni": 0.9, "Pt": 0.35}, "net_spin_moment_μB_per_formula_unit": 14.08}, "without_it_on_the_same_k_points": {"sizes_of_spin_moments_μB": {"Fe": 3.18, "Ni": 0.91, "Pt": 0.36}, "net_spin_moment_μB_per_formula_unit": 14.27}, "list_of_orders": [{"order": "parallel spins", "energy_meV_per_magnetic_atom": 0}, {"order": "spins opposed in none of the Fe–Fe pairs at 3.60 Å and half at 14.34 Å", "energy_meV_per_magnetic_atom": 8.6}, {"order": "spins opposed in none of the Fe–Fe pairs at 3.60 Å and all at 14.34 Å", "energy_meV_per_magnetic_atom": 17.0}, {"order": "parallel spins on Fe with Ni2 and Ni5 opposed", "energy_meV_per_magnetic_atom": 32}, {"order": "spins opposed in all of the Fe–Fe pairs at 3.60 Å and none at 14.34 Å", "energy_meV_per_magnetic_atom": 48}]}, "structure": {"cell": {"a": 3.603, "c": 14.338}, "sites": [["Fe", "1a", 0, 0, 0], ["Ni", "1c", 0.5, 0.5, 0], ["Ni", "1d", 0.5, 0.5, 0.5], ["Ni", "2h", 0.5, 0.5, 0.2448], ["Ni", "4i", 0, 0.5, 0.1178], ["Ni", "4i", 0, 0.5, 0.3727], ["Pt", "1b", 0, 0, 0.5], ["Pt", "2g", 0, 0, 0.2468]], "relaxed_in": "r²SCAN", "starting_structure": "a calculated one from the Alexandria database"}, "ground_state": {"method": "r²SCAN", "program": "dft", "energy_above_hull_meV_per_atom": 12}, "notes_on_the_results": {"notes": ["By their coarse meshes of k-points, the list's energies can be several meV off.", "The polarisation is averaged over about 0.1 eV, and is negative since it favours the minority spin.", "This is the lowest state found from nine collinear starts. The list's distances and energies, per Fe or Ni atom, are from rougher runs with fewer k-points, on the structure relaxed from parallel spins. With the two compared states relaxed and with the full k-points, the best other state of short period (spins opposed in none of the pairs at 3.60 Å and all at 14.34 Å) lies 17.4 meV per Fe or Ni atom higher. An order that turns over less often, as with two layers up and two down, or unevenly, as with one spin in four, lies closer to parallel spins, at +8.6 meV per Fe or Ni atom in the rougher runs, but isn't counted as the best other state. The list leaves out further states, from +44 up."]}}